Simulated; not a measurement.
{"formula": "Bi(IO3)3", "space_group": "P2_1/c", "property": "refractive index and optical absorption", "method": {"name": "r²SCAN by independent particles, moved to HSE06's gap, without excitons, local fields, phonons or spin–orbit coupling", "program": "dft", "known_error": "In our tests on 54 crystals with direct gaps over 1.2 eV, it missed the refractive index measured below the gap by 3% on average, while Abbe numbers were about a quarter too high, and absorption near the edge was often only half the measured."}, "notes": ["Local fields, which are strong in a molecule or a molecular ion, would lower the index most along its bonds, and can halve the birefringence. If p, d or f levels of Bi and I form a band edge, spin–orbit coupling mixes them, which can brighten a weak or forbidden transition, though not one that parity forbids, and can shrink the spread between polarisations.", "The onsets share the error of HSE06's gap. In our tests on 56 compounds of Tl, Pb or Bi, HSE06 without spin–orbit coupling missed the measured gap by 0.5 eV on average, and was usually too wide.", "Coordinates of k are in the reciprocal axes of the conventional cell.", "The remaining notes are on the crystal's structure and ground state.", "With spin–orbit coupling a gap in r²SCAN is usually too narrow, so it needn't be nearer the real one than the gap without."], "caution": "Some of these results are doubtful; see the notes after them.", "values": {"refractive_index_at_long_wavelengths": 2.11, "electronic_permittivity": 4.46, "refractive_index_at_589_nm": 2.18, "refractive_index_at_589_nm_by_polarisation": {"along b": 2.13, "at 10° from c": 2.16, "at 35° from a": 2.25}, "birefringence_at_long_wavelengths": 0.107, "birefringence_at_589_nm": 0.118, "abbe_number": 23, "onset_of_direct_absorption_at_1_per_μm_eV": 4.53, "onset_above_band_gap_eV": 0.27, "onset_of_direct_absorption_at_10_per_μm_eV": 4.71, "direct_absorption_at_589_nm_per_μm": 0, "efficiency_of_an_ideal_solar_cell_0.5_μm_thick_by_direct_absorption_percent": 0.0}, "structure": {"cell": {"a": 8.887, "b": 6.014, "c": 16.798, "beta": 114.71}, "sites": [["Bi", "4e", 0.1507, 0.2195, 0.1052], ["I", "4e", 0.071, 0.1845, 0.353], ["I", "4e", 0.3565, 0.6416, 0.5211], ["I", "4e", 0.4146, 0.5993, 0.8], ["O", "4e", 0.0611, 0.0539, 0.6991], ["O", "4e", 0.097, 0.6128, 0.6702], ["O", "4e", 0.1082, 0.1003, 0.4629], ["O", "4e", 0.1343, 0.608, 0.4912], ["O", "4e", 0.336, 0.5916, 0.8834], ["O", "4e", 0.3422, 0.1767, 0.2549], ["O", "4e", 0.357, 0.0791, 0.9455], ["O", "4e", 0.3717, 0.0076, 0.6362], ["O", "4e", 0.4028, 0.0255, 0.12]], "relaxed_in": "r²SCAN", "starting_structure": "a measured one from the Crystallography Open Database"}, "ground_state": {"method": "r²SCAN", "program": "dft", "energy_above_hull_meV_per_atom": 0, "magnetic_order": "none"}, "notes_on_the_results": {"notes": ["Every transition is moved up by 0.82 eV, which makes the least direct gap 4.25 eV, as in HSE06. That is also its band gap.", "The transition across r²SCAN's least direct gap, at the zone-boundary point k = (0.5, 0, 0), is forbidden or nearly so: its Kane energy 2|p|²/m is under 0.01 eV. The first transition at that point whose mean Kane energy is 1 eV or more lies 0.44 eV higher.", "Some polarisation reaches 1 per μm at 4.44 eV, and at 4.60 eV all of them do, a spread of 0.16 eV. The first polarisation lies perpendicular to the bc plane and the last along b, 90° apart.", "Up to 11 eV, the mean ε₂, smoothed by 0.1 eV, has a peak of 6.9 at 7.1 eV.", "Spin–orbit coupling, which is left out, narrows the least direct gap by 0.35 eV, and may move the onsets by as much.", "The remaining notes are on the crystal's structure and ground state.", "The ground state's band edges weren't searched for again with spin–orbit coupling, so its gap with that may be too wide.", "Without spin–orbit coupling, a wide gap in r²SCAN of an oxide of Bi is typically within about 10% of the measured edge of absorption."]}, "run_times": {"this_property": ["HSE06 single point with band energies (52 atoms, 9 k-points, bands at 8 k-points): 85 s on 32 vCPUs (Intel Xeon).", "r²SCAN single point with independent-particle optics (52 atoms, 24 k-points, 12-point k-mesh for the optics, 407 bands, k·p interpolation between the k-points): 84 s on 16 vCPUs (AMD EPYC).", "r²SCAN single point with independent-particle optics (52 atoms, 24 k-points, 1 k-point for the optics, 85 empty bands): 29 s on 16 vCPUs (AMD EPYC).", "Together these used 75 vCPU-minutes."]}}